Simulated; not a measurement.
{"formula": "K3VO2(SO4)2", "space_group": "P2_1", "property": "Seebeck coefficient against doping and temperature", "of": {"carriers": "electrons"}, "method": {"name": "Boltzmann equation at a constant relaxation time, on HSE06's bands with spin–orbit coupling, as our own script fitted them to its levels and r²SCAN's", "program": "The DFT code and BoltzTraP2 26.3.1", "known_error": "In our only tests with gaps over 1 eV in r²SCAN, on three oxides and TiCoSb, whose gaps reach 2.2 eV, it fell short of all 14 measured coefficients, typically by a third. Our checks add no k-points between the lines that a note describes, so a value can occasionally be off by several times what they show, above all where many bands cross near an edge, as in a supercell."}, "notes": ["Each mass is that of one parabolic band with as many electrons and the same conductivity or Seebeck coefficient.", "While one sign of carrier conducts, the coefficient depends on how the relaxation time changes with energy, and not on its length. The second set of values has scattering in proportion to the density of states, which in doped crystals missed measurements by more, nearly always falling short, and sometimes had the wrong sign.", "Doping only moves the Fermi level in the static crystal's bands, which is crude at 10²¹ per cm³. Phonon drag and polarons are left out, and whether the crystal can be so doped or so heated isn't calculated.", "The remaining notes are on the crystal's structure and ground state.", "In a chromate or an alkali metal's vanadate, the gap in r²SCAN can be too wide, as four were by 15 to 23% in our tests."], "caution": "Some of these results are doubtful; see the notes after them.", "structure": {"cell": {"a": 7.369, "b": 7.23, "c": 10.007, "beta": 104.27}, "sites": [["K", "2a", 0.0128, 0, 0.2333], ["K", "2a", 0.2856, 0.5651, 0.4508], ["K", "2a", 0.4157, 0.2628, 0.0901], ["V", "2a", 0.2497, -0.0112, 0.6462], ["S", "2a", 0.0525, 0.9662, 0.8452], ["S", "2a", 0.4642, 0.2995, 0.7537], ["O", "2a", 0.0572, 0.1334, 0.7586], ["O", "2a", 0.0788, 0.9517, 0.5121], ["O", "2a", 0.1198, 0.0033, 0.9912], ["O", "2a", 0.1294, 0.3751, 0.1923], ["O", "2a", 0.1938, 0.8403, 0.7964], ["O", "2a", 0.3268, 0.2379, 0.6162], ["O", "2a", 0.3611, 0.8499, 0.2794], ["O", "2a", 0.3783, 0.4535, 0.81], ["O", "2a", 0.4224, 0.8598, 0.6267], ["O", "2a", 0.4768, 0.1321, 0.8406]], "relaxed_in": "r²SCAN", "starting_structure": "a calculated one from the Materials Project"}, "values": {"net_doping_per_cm3": [1e+18, 1e+19, 1e+20, 1e+21], "seebeck_coefficient_microvolt_per_K": {"300 K": [-788, -589, -390, -185], "600 K": [-839, -641, -442, -244], "900 K": [-865, -667, -468, -269]}, "seebeck_coefficient_with_scattering_by_density_of_states_microvolt_per_K": {"300 K": [-803, -604, -406, -204], "600 K": [-876, -678, -479, -283], "900 K": [-896, -698, -500, -301]}, "seebeck_coefficient_by_axis_microvolt_per_K": {"best conducting": {"300 K": [-778, -580, -380, -173], "600 K": [-808, -609, -410, -208], "900 K": [-832, -634, -435, -235]}, "second": {"300 K": [-831, -633, -434, -238], "600 K": [-911, -713, -515, -317], "900 K": [-913, -715, -516, -316]}, "third": {"300 K": [-775, -576, -377, -175], "600 K": [-837, -639, -440, -243], "900 K": [null, null, null, null]}}, "conductivity_over_relaxation_time_1e18_per_ohm_m_s": {"300 K": [0.00015, 0.0015, 0.015, 0.13], "600 K": [8.9e-05, 0.00088, 0.0088, 0.083], "900 K": [6.9e-05, 0.00069, 0.0068, 0.066]}, "conductivity_over_relaxation_time_by_axis_1e18_per_ohm_m_s": {"best conducting": {"300 K": [0.00036, 0.0036, 0.036, 0.32], "600 K": [0.00018, 0.0018, 0.018, 0.16], "900 K": [0.00012, 0.0012, 0.012, 0.11]}, "second": {"300 K": [7.8e-05, 0.00078, 0.0078, 0.073], "600 K": [8e-05, 0.0008, 0.008, 0.081], "900 K": [8.3e-05, 0.00083, 0.0083, 0.083]}, "third": {"300 K": [7.7e-06, 7.7e-05, 0.00076, 0.0065], "600 K": [4.3e-06, 4.3e-05, 0.00043, 0.004], "900 K": [null, null, null, null]}}, "fermi_level_above_the_conduction_band_bottom_eV": {"300 K": [-0.21, -0.15, -0.09, -0.03], "600 K": [-0.45, -0.33, -0.21, -0.09], "900 K": [-0.7, -0.52, -0.34, -0.16]}, "conductivity_mass_in_electron_masses": {"300 K": [190, 190, 190, 210], "600 K": [320, 320, 320, 340], "900 K": [410, 410, 410, 430]}, "seebeck_mass_in_electron_masses": {"300 K": [9.7, 9.7, 9.6, 8.4], "600 K": [7.3, 7.3, 7.3, 7.0], "900 K": [5.9, 5.9, 5.9, 5.7]}, "highest_power_factor_over_relaxation_time_1e10_W_per_m_K2_s": {"300 K": 0.46, "600 K": 0.49, "900 K": 0.48}, "doping_at_that_power_factor_per_cm3": {"300 K": 8e+20, "600 K": 1e+21, "900 K": 1e+21}, "seebeck_coefficient_at_that_power_factor_microvolt_per_K": {"300 K": -207, "600 K": -244, "900 K": -269}, "gap_of_these_bands_eV": 5.25}, "ground_state": {"method": "r²SCAN", "program": "dft", "energy_above_hull_meV_per_atom": 7, "magnetic_order": "none"}, "notes_on_the_results": {"notes": ["The electrons are so heavy that they may hop rather than move in bands, which the calculation assumes.", "The bands are r²SCAN's, corrected by a fit to HSE06's own levels at 31 k-points. Near the edges the fit misses a point that is left out of it by about 1 meV, on average.", "The bands have a gap of 5.25 eV, against a gap of 3.89 eV in r²SCAN with spin–orbit coupling.", "Within 0.3 eV of their bottom, the conduction bands have minima at Γ (one valley), at the zone-boundary point k = (0, 0.5, 0.5) (one valley, 0.01 eV higher), at the zone-boundary point k = (0.5, 0, 0) (one valley, 0.10 eV higher), at the zone-boundary point k = (0.5, 0, −0.5) (one valley, in one spin–orbit branch, 0.13 eV higher) and further off at other points. Here k is in the reciprocal axes of the conventional cell. Valleys with a barrier of under 15 meV between them count as one. Where the coupling parts the spins, a valley that is named for a point may lie beside it. Where two bands cross, the interpolation can make the crossing look like a valley.", "The sums count the calculated bands' states within 1.2 eV of the band edges, with BoltzTraP2's limit on the Fermi function's argument (fd._FD_XMAX) set to 60. For the second set, our script finds the mean squared velocity at each energy in bins of 0.005 meV, on up to eight randomly shifted k-meshes.", "BoltzTraP2 interpolated the bands from 100 k-points that symmetry leaves distinct, and misses further points near the edges by about 1 meV. The crystal's lattice planes lie up to 9.7 Å apart, so each k-point near a band edge was put on a line of 12 across the zone, at right angles to those planes. As a check, the sums were repeated with lines of half as many, and with a Fourier series that is smoother from one line to the next, each time with other random shifts. That changes the given tables of Seebeck coefficients and conductivities by 5% or less, with a coefficient's size taken as at least 86 μV/K and at most 500. Any that it changes by over 5%, or doesn't give, is null, as is an axis's coefficient wherever its conductivity is. So is any mass or power factor that rests on one, or itself changes by over 10%, or whose best doping isn't settled.", "The values without an axis are for grains of all orientations side by side. In so low a symmetry the axes are the conductivity's principal ones, which are found anew at each doping and temperature. It can conduct under 5% as well along the third as it does at best, so the coefficient there is of little use.", "The highest power factor is sought among the dopings of 10¹⁷ to 10²¹ per cm³ that give the coefficient the carriers' own sign, and leave the Fermi level within 0.5 eV of the gap. At 600 and 900 K it is still rising at one of those limits."]}, "run_times": {"this_property": ["r²SCAN+SOC single point with band energies, 3 runs (32 atoms, 24 k-points): from 52 s (bands at 6 k-points) to 2.1 min (bands at 36 k-points) on 16 vCPUs (Intel Xeon), summing to 4.5 min.", "Gaussian-process model of a hybrid's correction to the bands, 3 runs: 1 s each on 4 vCPUs (AMD EPYC), summing to 3 s.", "HSE06+SOC single point with band energies, 5 runs (32 atoms, 12 k-points, light settings): from 96 s (bands at 4 k-points) to 6.1 min (bands at 6 k-points) on 32 vCPUs, summing to 20 min.", "r²SCAN+SOC single point with band energies, 2 runs (32 atoms, 24 k-points, bands at 40 k-points): 4.3 to 5.5 min each on 16 vCPUs (Intel Xeon).", "BoltzTraP2, band interpolation and Boltzmann transport, 3 runs (32 atoms, 40 bands): from 33 s (52 irreducible k-points) to 47 s (100 irreducible k-points) on 4 vCPUs (AMD EPYC), summing to 1.9 min.", "BoltzTraP2, band interpolation and search for valleys (32 atoms, 40 bands, 26 irreducible k-points): 2 s on 4 vCPUs (AMD EPYC).", "Together these used 14 vCPU-hours."]}}